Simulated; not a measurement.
{"formula": "K2AuSb", "space_group": "Cmcm", "property": "band gap under pressure", "method": {"name": "r²SCAN+rVV10, from cells of slightly less and more volume with the shape and atoms relaxed, at 0 K", "program": "dft", "known_error": "In our tests of r²SCAN on nine mostly stiff crystals without moments, the gap's dE/d ln V was on average 1.0 eV from the measured one and its dE/dP 7 meV per GPa, though a soft crystal's error per GPa can be many times that."}, "notes": ["The slopes leave out spin–orbit coupling, which can change them.", "The remaining notes are on the crystal's structure and ground state.", "Without spin–orbit coupling, a narrow gap in r²SCAN+rVV10 of a compound of Sb, Te, Hg or Tl can be too wide as well as too narrow."], "caution": "Some of these results are doubtful; see the notes after them.", "structure": {"cell": {"a": 10.383, "b": 7.841, "c": 6.458}, "sites": [["K", "8g", 0.1701, 0.3329, 0.25], ["Au", "4a", 0, 0, 0], ["Sb", "4c", 0, 0.7308, 0.25]], "relaxed_in": "r²SCAN+rVV10", "starting_structure": "a calculated one from the Materials Project"}, "values": {"gap_slope_with_pressure_meV_per_GPa": 2.5, "gap_slope_with_log_volume_eV": -0.05, "least_direct_gap_slope_with_log_volume_eV": 0.16, "hydrostatic_bulk_modulus_GPa": 19.9}, "ground_state": {"method": "r²SCAN+rVV10", "program": "dft", "energy_above_hull_meV_per_atom": 0, "band_gap_eV": 1.19, "band_gap_with_spin_orbit_eV": 1.09, "magnetic_order": "none"}, "notes_on_the_results": {"notes": ["With 2% less and more volume (steps of 0.02 in ln V), and the shape and atoms relaxed, the pressure changes by +0.42 and −0.38 GPa, which is a bulk modulus of 19.9 GPa. Each 1% of volume changes a by 0.38%, b by 0.06% and c by 0.57%.", "The r²SCAN+rVV10 gap changes by +1 meV when squeezed and by −1 meV when stretched, so dE/d ln V is −0.05 eV and dE/dP is 2.5 meV per GPa.", "The least direct gap changes by −4 meV when squeezed and by +2 meV when stretched, so its dE/d ln V is 0.16 eV and its dE/dP is −8.0 meV per GPa.", "A slope of under 1 eV in the volume is within the method's error, so even its sign is unsure."]}, "run_times": {"this_property": ["r²SCAN+rVV10 relaxation in a fixed cell, 6 runs (8 atoms, 144 k-points): from 8 s (2 steps) to 12 s (4 steps) on 16 vCPUs (AMD EPYC), summing to 61 s.", "r²SCAN+rVV10 single point with band energies, 3 runs (8 atoms, 36 k-points, bands at 39 k-points): 15 to 19 s each on 4 vCPUs (AMD EPYC), summing to 52 s.", "Together these used 20 vCPU-minutes."]}}